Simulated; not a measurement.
{"formula": "C6H12N2O5", "space_group": "C2/c", "property": "band gap", "method": {"name": "HSE06, without phonons or spin–orbit coupling, but for the values that name the coupling", "program": "dft", "known_error": "In our tests on crystals of molecules or rare-gas atoms, HSE06's gap was 2 to 4.6 eV narrower than our G₀W₀'s and 3.8 narrower than one measured band gap, though 0.3 above one edge of absorption."}, "notes": ["HSE06's band edges were sought on its k-mesh, at points where the ground state's bands lie at or near their edges, and where its own levels pointed to a narrower gap. So a place that symmetry doesn't fix is usually taken from those bands, and is only rough.", "Coordinates of k are in the reciprocal axes of the conventional cell."], "values": {"band_gap_eV": 7.2, "gap_type": "indirect", "valence_top_at": "near k = (0, 0.28, 0)", "conduction_bottom_at": "zone-boundary point k = (1, 0, 0)", "least_direct_gap_eV": 7.32, "least_direct_gap_at": "zone-boundary point k = (1, 0, 0)", "band_gap_with_spin_orbit_eV": 7.2}, "structure": {"cell": {"a": 13.913, "b": 4.997, "c": 11.844, "beta": 99.96}, "sites": [["C", "8f", 0.0658, 0.0659, 0.1999], ["C", "8f", 0.1438, 0.1086, 0.6666], ["C", "8f", 0.1634, 0.4596, 0.5409], ["H", "8f", 0.0256, 0.1712, 0.1249], ["H", "8f", 0.0494, 0.3863, 0.926], ["H", "8f", 0.1014, 0.2141, 0.2619], ["H", "8f", 0.1626, 0.2294, 0.9329], ["H", "8f", 0.1775, 0.2314, 0.7385], ["H", "8f", 0.2002, -0.013, 0.638], ["O", "4e", 0, 0.9054, 0.25], ["O", "8f", 0.1003, 0.2813, 0.5736], ["O", "8f", 0.2491, 0.4727, 0.5885], ["N", "8f", 0.1222, 0.3866, 0.9535]], "relaxed_in": "r²SCAN+rVV10", "starting_structure": "a measured one from the Crystallography Open Database"}, "ground_state": {"method": "r²SCAN+rVV10", "program": "dft", "energy_above_hull_meV_per_atom": 166, "band_gap_eV": 5.94, "magnetic_order": "none"}, "notes_on_the_results": {"notes": ["Spin–orbit coupling doesn't change the gap in r²SCAN on this structure, and so is taken not to change HSE06's.", "The remaining notes are on the crystal's structure and ground state.", "Its volume ends 9% smaller than in the measured structure from which it began. The calculation leaves out thermal and zero-point expansion."]}, "run_times": {"this_property": ["HSE06 single point with band energies (50 atoms, 16 k-points, bands at 4 k-points): 19 s on 16 vCPUs (AMD EPYC).", "r²SCAN single point (50 atoms, 24 k-points): 12 s on 4 vCPUs (AMD EPYC).", "r²SCAN single point (50 atoms, 108 k-points): 13 s on 16 vCPUs (AMD EPYC).", "r²SCAN single point with band energies, 2 runs (50 atoms, 24 k-points): 6 s (bands at 14 k-points) and 12 s (bands at 64 k-points) on 16 vCPUs (AMD EPYC).", "r²SCAN+SOC single point with band energies (50 atoms, 24 k-points, with a search for the band edges over many further k-points): 23 s on 16 vCPUs (AMD EPYC).", "Together these used 20 vCPU-minutes.", "Of these, the runs added for a study of the band edges with spin–orbit coupling (methods run: r²SCAN, r²SCAN+SOC) used 15 vCPU-minutes.", "A calculation may also rest on runs that weren't added for it."]}}